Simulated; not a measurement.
{"formula": "YScMg", "space_group": "I4mm", "property": "magnetic ground state among collinear orders", "method": {"name": "r²SCAN", "program": "dft", "known_error": "On metals with no moment on V to Ni or in an f shell in our tests, it told rightly whether a magnet has a net moment or is an antiferromagnet in 4 of 7, gave moments to 7 of 18 that have no magnetic order, and made weak magnets' moments several times too large. Its competing phases and elements may have used any of our builds. Put on one zero, their energies agreed within 0.13 meV per atom in nine of ten, but about one magnetic run in fifty ended in another state."}, "notes": ["The moments are spins alone, and a site's is that within a sphere whose radius is about 0.4 of its atom's shortest bond.", "r²SCAN can give a metal moments that are too large, or that the real one lacks, and can choose the wrong order."], "caution": "Some of these results are doubtful; see the notes after them.", "structure": {"cell": {"a": 3.532, "c": 12.954}, "sites": [["Y", "2a", 0, 0, 0], ["Sc", "2a", 0, 0, 0.3232], ["Mg", "2a", 0, 0, 0.673]], "relaxed_in": "r²SCAN", "starting_structure": "a calculated one from the Alexandria database"}, "values": {"magnetic_order": "ferromagnetic", "kind_of_order_is_decided_in_this_method": true, "net_moment_μB_per_formula_unit": 1.08, "magnetisation_T": 0.16, "site_moments_μB": {"Y": 0.26, "Sc": 0.39}, "spin_polarisation_at_fermi_level_percent": -3, "list_of_orders": [{"order": "parallel spins", "energy_meV_per_magnetic_atom": 0}, {"order": "spins opposed in none of the Sc–Y pairs at 3.39 Å, none of the Sc–Sc pairs at 3.53 Å and all of the Sc–Y pairs at 4.18 Å", "energy_meV_per_magnetic_atom": 10.6}, {"order": "spins opposed in half of the Sc–Sc pairs at 3.53 Å (0.1 μB on Y and 0.3 μB on Sc)", "energy_meV_per_magnetic_atom": 15.8}]}, "ground_state": {"method": "r²SCAN", "program": "dft", "energy_above_hull_meV_per_atom": 47}, "notes_on_the_results": {"notes": ["By their coarse meshes of k-points, the list's energies can be several meV off.", "The polarisation is averaged over about 0.1 eV, and is negative since it favours the minority spin.", "This is the lowest state found from nine collinear starts. The list's distances and energies, per Y or Sc atom, are from rougher runs with fewer k-points, on the structure relaxed from parallel spins. With the two compared states relaxed and with the full k-points, the best other state lies 8.3 meV per Y or Sc atom higher. The list leaves out further states, from +26 up."]}}